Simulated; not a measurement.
{"formula": "YGaS3", "space_group": "Ama2", "property": "effective masses", "method": {"name": "r²SCAN+rVV10 without spin–orbit coupling or phonons, as the bare bands' conductivity masses, averaged over each edge's carriers at 300 K", "program": "The DFT code and BoltzTraP2 26.3.1", "known_error": "In our tests against HSE06 with spin–orbit coupling, r²SCAN's mean masses were 8% off for the electrons of 12 semiconductors and 13% off for the holes of nine, which were mostly too light."}, "notes": ["The layers lie in the ac plane.", "A carrier's mass is the harmonic mean over directions.", "The distance to the next band is the least at one k-point, among the states within 0.1 eV of the edge.", "Values are capped at 50 mₑ. A heavier mass is only rough, and the interpolation's noise can make it far too light.", "The remaining notes are on the crystal's structure and ground state.", "The gap in r²SCAN+rVV10 is typically 20 to 30% too narrow, by our tests."], "structure": {"cell": {"a": 3.861, "b": 20.722, "c": 6.328}, "sites": [["Y", "4b", 0.25, 0.1698, 0], ["Ga", "4b", 0.25, 0.3834, 0.0646], ["S", "4b", 0.25, 0.0713, 0.7063], ["S", "4b", 0.25, 0.2822, 0.2301], ["S", "4b", 0.25, 0.39, 0.7133]], "relaxed_in": "r²SCAN+rVV10", "starting_structure": "a calculated one from the Alexandria database"}, "values": {"electron_mass_mₑ": 0.62, "electron_masses_by_direction_mₑ": {"along a": 0.26, "along c": 0.98, "along b": "over 50"}, "electron_mass_within_layers_mₑ": 0.41, "electron_density_of_states_mass_mₑ": 1.4, "effective_density_of_conduction_states_at_300_K_per_cm3": 4.1e+19, "conduction_bottom_at": "Γ", "distance_to_the_next_conduction_band_eV": 0.09, "hole_mass_mₑ": 1.4, "hole_masses_by_direction_mₑ": {"along b": 0.66, "along a": 2.2, "along c": 4.2}, "hole_mass_within_layers_mₑ": 2.9, "hole_density_of_states_mass_mₑ": 2.1, "effective_density_of_valence_states_at_300_K_per_cm3": 7.4e+19, "valence_top_at": "Γ", "distance_to_the_next_valence_band_eV": 0.1}, "ground_state": {"method": "r²SCAN+rVV10", "program": "dft", "energy_above_hull_meV_per_atom": 63, "magnetic_order": "none"}, "notes_on_the_results": {"notes": ["Electrons, whose edge lies at Γ: 0.26 mₑ along a, 0.98 along c and 63 along b, with a harmonic mean of 0.62. Within the layers the mass runs from 0.26 mₑ along a to 0.98 along c, with a harmonic mean of 0.41. Their density-of-states mass, with all bands and valleys, is 1.40 mₑ. At the edge's own wavevector, the next band lies 0.09 eV higher. Among the states within 0.1 eV of the edge, that vertical distance is no smaller."]}, "run_times": {"this_property": ["r²SCAN+rVV10 single point with band energies (10 atoms, 36 k-points, bands at 49 k-points): 19 s on 4 vCPUs (AMD EPYC).", "r²SCAN+rVV10 single point with band energies, 5 runs (10 atoms, 36 k-points): from 10 s (bands at 132 k-points) to 19 s (bands at 320 k-points) on 16 vCPUs (AMD EPYC), summing to 73 s.", "BoltzTraP2, band interpolation and Boltzmann transport (10 atoms, 6 bands, 570 irreducible k-points): 16 s on 4 vCPUs (Intel Xeon).", "Together these used 22 vCPU-minutes."]}}